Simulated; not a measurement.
{"reaction": "TaBr5 + H2 → TaHBr4 + HBr", "what": "Exchange of Br in tantalum pentabromide with H2, in the gas", "about": "Each species is calculated as one uncharged molecule in vacuum, in its lowest form found, whatever its form in a real solid, liquid or vapour. Molecules are chosen to fill series, and some have never been made.", "series": ["Exchange of Br in MBr5 with H2, in the gas", "Exchange of X in TaX5 with H2, in the gas", "Exchange of Br in TaBr5 with a co-reactant, in the gas"], "method": {"program": "Our DFT code, in Gaussian basis sets, with all electrons and scalar relativity (X2C).", "structures": "Shapes, conformers and spins were searched with the learned potential OrbMol-v2. The lowest few of each spin were then relaxed in PBE0-D3(BJ), which also gave the harmonic vibrations. That used x2c-TZVPPall on C and H, and the energies' basis on other atoms.", "energies": "Single points on those structures, each with a search for lower electronic states, in x2c-TZVPPall (quadruple zeta from K on) with added diffuse functions, and with no counterpoise correction. Open shells are unrestricted, and so is a singlet where that lowers it. Each species has the spin that is lowest in ωB97M-V, which is the main method. ωB97M(2) is a double hybrid.", "CCSD(T)": "On restricted Hartree–Fock orbitals, in x2c-TZVPPall, plus MP2's change on going to x2c-QZVPPall with added diffuse functions. Hf to Hg instead have cc-pwCVTZ-PP and cc-pwCVQZ-PP, with core potentials. The valence is correlated, with any shells just under it, and the rest is frozen. It isn't extrapolated to a complete basis.", "ωB97M-V in PySCF": "A repeat in a second code, PySCF, on the same structures, in def2-TZVPPD, which has core potentials beyond Kr and otherwise no relativity.", "thermal_terms": "An ideal gas at 1 bar, of rigid rotors with PBE0-D3(BJ)'s unscaled harmonic vibrations. The entropy of modes under about 100 cm⁻¹ is damped by Grimme's formula. Only one conformer counts, so entropies and free energies of floppy molecules are rough. All the methods share these terms, and the spin–orbit shift.", "charges_and_bond_orders": "Intrinsic charges and spin populations come from our DFT code's own form of intrinsic atomic orbitals, and bond orders are Wiberg–Mayer indices in similar orbitals.", "spin_orbit_coupling": "Its shift is that of self-consistent two-component PBE0, in a triple-zeta basis with spin–orbit core potentials on heavy atoms. A light degenerate radical has its first-order lowering instead, and a free F, Cl or Br atom has its hydride's shift plus that lowering (an atom's from our DFT code's built-in PBE atom)."}, "check_against_measurements": "This reaction counts as unchecked, as the check had too few cases like it. On 30 measured exchange enthalpies (nearly all the mean, per ligand, of replacing all of a centre's halides, methyls or hydrides with HF or water), ωB97M-V is off by a mean of 5 kJ/mol (11%), and passes the marks that were set beforehand.", "check_of_the_search": "Of 139 random reactions that were searched again, with 2.5 times the effort and other random starts, 0 of 263 species and 2 of 32 saddles came out over 4 kJ/mol lower. The largest fall in a barrier was 41 kJ/mol (13%). The reaction enthalpies moved by a mean of 0.1 kJ/mol (0.04%). That leaves out 1 whose repeat hadn't ended.", "products_less_reactants": {"enthalpy_at_298_K_kJ_per_mol": {"ωB97M-V": 96.5, "PBE0-D3(BJ)": 103.3, "r²SCAN-D4": 111.1, "ωB97M(2)": 108.6, "CCSD(T)": 105.8, "ωB97M-V in PySCF": 97.2}, "agreement": "The 6 values agree on its sign. They span 15 kJ/mol, or 15% of ωB97M-V's.", "its_parts_kJ_per_mol": {"ωB97M-V electronic energy": 93.1, "spin–orbit shift": 0.4, "PBE0-D3(BJ) zero-point energy": 7.5, "heating to 298 K": -4.6}, "PBE0-D3(BJ)_entropy_at_298_K_J_per_mol_K": 39, "ωB97M-V_Gibbs_energy_at_1_bar_kJ_per_mol": {"298 K": 85, "500 K": 77, "700 K": 70}, "D3(BJ)_dispersion's_part_of_PBE0's_value_kJ_per_mol": 8.6}, "barrier": {"path": "One step, in the reactant's spin, in which one molecule of the co-reactant binds to the centre, and passes a hydrogen to the leaving ligand's donor atom. No other mechanism was searched, and one may be faster.", "search": "It's the lowest found in 16 tries with the learned potential OrbMol-v2, refined in PBE0-D3(BJ). It was followed downhill to both sides in PBE0-D3(BJ) too.", "check_against_measurements": "This kind of step is unchecked, as the check had no such case. A check on 9 measured activation energies (of β-hydride elimination from alkyls of B, Al and Ga, and of the decay of SiH4, Si2H6 and GeH4) missed its marks, as only 5 gave a saddle in PBE0. With ωB97M-V added for such saddles, 9 of the same cases give one, and ωB97M-V is off by a mean of 10 kJ/mol (6.3%), and most on Si2H6, whose saddle lies under its products. Its changes between like molecules are 83% off, and too few are clear for a verdict.", "from_the_separate_reactants_to_the_saddle_without_tunnelling": {"enthalpy_at_298_K_kJ_per_mol": {"ωB97M-V": 105.1, "PBE0-D3(BJ)": 96.8, "r²SCAN-D4": 102.3, "ωB97M(2)": 110.7, "CCSD(T)": 109.4, "ωB97M-V in PySCF": 105.1}, "agreement": "The 6 values agree on its sign. They span 14 kJ/mol, or 13% of ωB97M-V's.", "its_parts_kJ_per_mol": {"ωB97M-V electronic energy": 102.9, "spin–orbit shift": 0.9, "PBE0-D3(BJ) zero-point energy": 9.6, "heating to 298 K": -8.3}, "PBE0-D3(BJ)_entropy_at_298_K_J_per_mol_K": -115, "ωB97M-V_Gibbs_energy_at_1_bar_kJ_per_mol": {"298 K": 139, "500 K": 164, "700 K": 190}, "D3(BJ)_dispersion's_part_of_PBE0's_value_kJ_per_mol": -5.9}, "saddle_in_PBE0-D3(BJ)": {"imaginary_wavenumber_cm⁻¹": 72, "breaking": [{"bond": "H–H", "length_Å": 1.272, "order": 0.16}, {"bond": "Ta–Br", "length_Å": 3.184, "order": 0.23}], "forming": [{"bond": "Br–H", "length_Å": 1.512, "order": 0.72}, {"bond": "Ta–H", "length_Å": 1.782, "order": 0.62}], "moving_hydrogen's_intrinsic_charge_e": 0.15, "centre's_intrinsic_charge_e": 1.02, "atoms_Å": "Ta 0.000 0.000 0.000; Br -1.684 -0.518 -1.691; Br 1.664 -1.486 -0.872; Br 0.557 2.244 -0.708; Br -2.387 1.639 1.325; Br 0.922 0.082 2.260; H -1.258 -0.825 0.955; H -1.961 0.189 1.266"}}, "rates": {"method": "Transition-state theory for this one path, with no tunnelling or recrossing, for a free precursor molecule in 100 Pa of the co-reactant. It's capped where the step or its reverse would outrun the collisions of hard spheres 5 Å across. It's the forward rate alone, in the high-pressure limit, so a small molecule at a reactor's pressure can be far slower, and a surface far faster. The rates aren't checked against measurements, and an error of 10 kJ/mol changes one 8-fold at 300 °C. The methods share their entropies, whose error can be tenfold too, and isn't in the spread.", "200 °C": {"log10_of_the_rate_per_s": {"ωB97M-V": -7.8, "PBE0-D3(BJ)": -6.9, "r²SCAN-D4": -7.5, "ωB97M(2)": -8.4, "CCSD(T)": -8.2}, "spread_across_methods_in_powers_of_ten": 1.5, "in_ωB97M-V": {"set_by": "the saddle", "ΔH_kJ_per_mol": 102, "log10_of_the_prefactor_of_exp(−ΔH/RT)_per_s": 3.5}}, "300 °C": {"log10_of_the_rate_per_s": {"ωB97M-V": -5.8, "PBE0-D3(BJ)": -5.0, "r²SCAN-D4": -5.5, "ωB97M(2)": -6.3, "CCSD(T)": -6.2}, "spread_across_methods_in_powers_of_ten": 1.3, "in_ωB97M-V": {"set_by": "the saddle", "ΔH_kJ_per_mol": 101, "log10_of_the_prefactor_of_exp(−ΔH/RT)_per_s": 3.5}}, "400 °C": {"log10_of_the_rate_per_s": {"ωB97M-V": -4.3, "PBE0-D3(BJ)": -3.7, "r²SCAN-D4": -4.1, "ωB97M(2)": -4.8, "CCSD(T)": -4.7}, "spread_across_methods_in_powers_of_ten": 1.1, "in_ωB97M-V": {"set_by": "the saddle", "ΔH_kJ_per_mol": 101, "log10_of_the_prefactor_of_exp(−ΔH/RT)_per_s": 3.5}}}, "species": [{"species": "TaBr5", "name": "tantalum pentabromide", "formula": "Br5Ta", "spin": "singlet", "starts_relaxed": {"by the learned potential": 16, "by DFT, until clearly higher": 3}, "in_PBE0-D3(BJ)": {"bonds_to_the_centre": [{"ligand": "Br", "count": 3, "distances_Å": {"Ta–Br": 2.418}, "bond_order": 1.1, "relaxed_force_constant_N_per_m": 194, "ligand's_intrinsic_charge_e": -0.19}, {"ligand": "Br", "count": 2, "distances_Å": {"Ta–Br": 2.469}, "bond_order": 0.98, "relaxed_force_constant_N_per_m": 180, "ligand's_intrinsic_charge_e": -0.26}], "angles_degrees": {"Br–Ta–Br": [90, 120, 180]}, "centre's_charge_e": {"intrinsic": 1.09, "Bader": 2.34}, "dipole_moment_D": 0.0, "highest_filled_level_eV": -8.23, "orbital_gap_eV": 4.51, "zero_point_energy_kJ_per_mol": 11.2, "entropy_at_298_K_J_per_mol_K": 447, "strongest_harmonic_infrared_bands_[cm⁻¹,km/mol]": [[115, 3], [255, 112], [279, 110]], "atoms_Å": "Ta 0.000 0.000 0.000; Br -1.631 -1.268 -1.257; Br 1.809 -1.393 -0.939; Br 1.008 1.970 -0.974; Br -1.809 1.392 0.942; Br 0.621 -0.698 2.230"}}, {"species": "H2", "name": "hydrogen", "formula": "H2", "smiles": "[H][H]", "spin": "singlet"}, {"species": "TaHBr4", "name": "tetrabromohydridotantalum", "formula": "HBr4Ta", "spin": "singlet", "starts_relaxed": {"by the learned potential": 16, "by DFT, until clearly higher": 3}, "in_PBE0-D3(BJ)": {"bonds_to_the_centre": [{"ligand": "H", "count": 1, "distances_Å": {"Ta–H": 1.719}, "bond_order": 0.83, "relaxed_force_constant_N_per_m": 229, "ligand's_intrinsic_charge_e": -0.15}, {"ligand": "Br", "count": 2, "distances_Å": {"Ta–Br": 2.439}, "bond_order": 1.05, "relaxed_force_constant_N_per_m": 208, "ligand's_intrinsic_charge_e": -0.23}, {"ligand": "Br", "count": 2, "distances_Å": {"Ta–Br": 2.409}, "bond_order": 1.11, "relaxed_force_constant_N_per_m": 220, "ligand's_intrinsic_charge_e": -0.21}], "angles_degrees": {"Br–Ta–Br": [96, 120, 154], "Br–Ta–H": [77, 120]}, "centre's_charge_e": {"intrinsic": 1.04, "Bader": 2.25}, "dipole_moment_D": 0.58, "highest_filled_level_eV": -8.03, "orbital_gap_eV": 4.7, "zero_point_energy_kJ_per_mol": 29.2, "entropy_at_298_K_J_per_mol_K": 418, "strongest_harmonic_infrared_bands_[cm⁻¹,km/mol]": [[230, 7], [262, 66], [269, 100], [890, 24], [1988, 75]], "atoms_Å": "Ta 0.000 0.000 0.000; H -1.158 -0.900 -0.895; Br 1.373 -1.628 -1.191; Br 1.008 1.963 -0.966; Br -2.112 1.051 0.619; Br 0.612 -0.704 2.221"}}, {"species": "HBr", "name": "hydrogen bromide", "formula": "HBr", "smiles": "Br", "spin": "singlet"}], "run_times": ["search over shapes, conformers and spins, with the learned potential OrbMol-v2, 4 runs (2 to 6 atoms): 10 to 16 s each on 4 vCPUs (AMD EPYC).", "PBE0-D3(BJ) relaxations and vibrations, in our DFT code, 2 runs (6 atoms): 425 to 958 s each on 8 vCPUs (AMD EPYC).", "single points in four functionals, with PBE0's charges and bond orders, in our DFT code, 3 runs (6 to 8 atoms): 77 to 132 s each on 8 vCPUs (AMD EPYC).", "PBE0-D3(BJ) relaxations and vibrations, in our DFT code, 2 runs (2 atoms): 3 to 6 s each on 4 vCPUs (AMD EPYC).", "single points in four functionals, with PBE0's charges and bond orders, in our DFT code, 2 runs (2 atoms): 10 s each on 4 vCPUs (AMD EPYC).", "PBE0 single points without and with spin–orbit coupling, in our DFT code, 2 runs (6 to 8 atoms): 10 to 22 s each on 8 vCPUs (AMD EPYC).", "CCSD(T) in a triple-zeta basis, and MP2 in a quadruple-zeta one, in our DFT code, 2 runs (6 atoms): 127 to 249 s each on 16 vCPUs (AMD EPYC).", "PBE0 single points without and with spin–orbit coupling, in our DFT code, 3 runs (2 to 6 atoms): 3 to 15 s each on 4 vCPUs (AMD EPYC).", "CCSD(T) in a triple-zeta basis, and MP2 in a quadruple-zeta one, in our DFT code, 2 runs (2 atoms): 3 s each on 4 vCPUs (AMD EPYC).", "search for the saddle point, with the learned potential OrbMol-v2 (8 atoms): 49 s on 4 vCPUs (AMD EPYC).", "PBE0-D3(BJ) saddle search and vibrations, in our DFT code (8 atoms): 897 s on 8 vCPUs (AMD EPYC).", "CCSD(T) in a triple-zeta basis, and MP2 in a quadruple-zeta one, in our DFT code (8 atoms): 21 s on one H200."]}